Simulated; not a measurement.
{"material": "amorphous Si₇₅Mg₁₆Sc₉ oxynitride with 21% N", "family": "silicate, aluminate and oxynitride glasses", "design": {"Al": 0, "Mg": 16, "Sr": 0, "La": 0, "Y": 0, "Sc": 9, "Ta": 0, "Ti": 0, "nitrogen": 21}, "nominal_atomic_percent": {"Si": 28.58, "Mg": 6.1, "Sc": 3.43, "O": 48.9, "N": 13.0}, "method": "A learned potential (a NEP fitted to r²SCAN) cooled 16 melts of about 400 atoms from 4095 K at 7 K/ps in LAMMPS. Anions were kept from pairing in the melts, and any percentage of N in the name is of the anions. The densities and neighbours are the potential's, at 300 K, over the 16 that stayed amorphous. The mean coordination counts the anions around a cation, which lie within 2.7 Å of Mg, 2.75 Å of Sc and 2.1 Å of Si, or 0.1 Å more for nitrogen. The neighbours are counted in the same way. The rest are means over small cells, which the potential quenched faster. r²SCAN in the DFT code relaxed the atoms without spin, in a cell whose volume the potential had set, and HSE06 was run on the result. A gap lies between a cell's highest filled and lowest empty levels at Γ, so tail and defect states count. The formation energy is from the elements' crystals and O₂ and N₂ molecules, with no correction. The quench is many orders of magnitude faster than any real melt's, and the glass has no hydrogen or pores, so a deposited film may be denser or lighter. This composition may crystallise, unmix or lose nitrogen when it is really melted.", "check_against_measurements": {"summary": "This method's density was compared with 56 measurements on bulk silicate, aluminate and oxynitride glasses, of which 23 were new after the potential's last refit. It was 4% low on average and 11% low at worst, in the only glass with Ta, and a change between two glasses was off by 3.7% (root mean square). Only one glass had Ti, and every one with nitrogen also had Mg, Sr, Sc, Y or La. The number density is the same quantity over the known mean mass, so it has the same errors. No deposited film was compared, and nor was any gap, formation energy or coordination number.", "properties": {"density": {"bar": "met", "least_change_taken_as_resolved": "8%"}, "number density": {"bar": "met", "least_change_taken_as_resolved": "8%"}}}, "density_g_per_cm3": {"mean": 2.649, "standard_error": 0.006}, "atoms_per_nm3": {"mean": 77.09, "standard_error": 0.178}, "mean_coordination": {"mean": 4.247, "standard_error": 0.006}, "formation_energy_ev_per_atom": {"mean": -2.527, "standard_error": 0.011}, "r2scan_gap_ev": {"mean": 3.339, "standard_error": 0.188}, "hse06_gap_ev": {"mean": 4.451, "standard_error": 0.167}, "each_glass_density_g_per_cm3": [2.65, 2.674, 2.666, 2.664, 2.691, 2.643, 2.653, 2.6, 2.65, 2.62, 2.623, 2.642, 2.668, 2.631, 2.633, 2.679], "neighbours": {"Mg": {"O": {"number": 3.826, "distance_angstrom": 2.107}, "N": {"number": 0.846, "distance_angstrom": 2.18}}, "Sc": {"O": {"number": 4.518, "distance_angstrom": 2.158}, "N": {"number": 0.959, "distance_angstrom": 2.258}}, "Si": {"O": {"number": 2.854, "distance_angstrom": 1.64}, "N": {"number": 1.155, "distance_angstrom": 1.727}}}, "small_cells": {"asked": 6, "relaxed": 6, "with_hse06": 6, "whose_relaxation_ended_early": 0, "with_crystalline_order": 0}, "run_times": ["a learned potential's quench at 7 K/ps in LAMMPS, 4 melts to a run, 4 runs (399 to 401 atoms): 4,532 to 4,937 s each on 4 vCPUs (AMD EPYC).", "a learned potential's quench of 6 small cells in LAMMPS (81 atoms): 359 s on 4 vCPUs (AMD EPYC).", "r²SCAN relaxation, 6 runs (79 to 84 atoms): 18 to 73 s each on 16 vCPUs (AMD EPYC).", "r²SCAN single point, 6 runs (79 to 84 atoms): 8 to 15 s each on 16 vCPUs (AMD EPYC, Intel Xeon).", "HSE06 single point, 6 runs (79 to 84 atoms): 16 to 28 s each on 16 vCPUs (AMD EPYC, Intel Xeon)."]}